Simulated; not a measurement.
{"formula": "Ba2CuGa4Ge3", "space_group": "P-4m2", "property": "plasma frequency and Fermi velocity", "method": {"name": "r²SCAN", "program": "The DFT code and BoltzTraP2 26.3.1", "known_error": "In our tests on 28 metals, its plasma frequencies missed the measured ones by 13% in the median and were mostly too high, most of all in the magnets Fe and FeSn, at 1.7 and 2.6 times the measured."}, "notes": ["BoltzTraP2 interpolated the bands from 1507 irreducible k-points. The sums over the Fermi surface are at 300 K, without spin–orbit coupling. The plasma frequency is Drude's, unscreened. All electrons are taken to have one mean free path λ, which isn't calculated. Correlations that make electrons heavier are left out."], "values": {"plasma_frequency_eV": 3.41, "rms_fermi_velocity_1e5_m_per_s": 5.34, "resistivity_times_mean_free_path_1e-16_ohm_m2": 27.9, "lowest_plasma_frequency_eV": 1.32, "highest_plasma_frequency_eV": 4.07, "resistivity_times_mean_free_path_along_best_axis_1e-16_ohm_m2": 20.6, "resistivity_times_mean_free_path_along_worst_axis_1e-16_ohm_m2": 97.2}, "structure": {"cell": {"a": 4.62, "c": 10.382}, "sites": [["Ba", "2g", 0, 0.5, 0.2445], ["Cu", "1a", 0, 0, 0], ["Ga", "1c", 0.5, 0.5, 0.5], ["Ga", "1d", 0, 0, 0.5], ["Ga", "2g", 0, 0.5, 0.8829], ["Ge", "1b", 0.5, 0.5, 0], ["Ge", "2g", 0, 0.5, 0.6279]], "relaxed_in": "r²SCAN", "starting_structure": "a calculated one from the Alexandria database"}, "ground_state": {"method": "r²SCAN", "program": "dft", "energy_above_hull_meV_per_atom": 95, "magnetic_order": "none"}, "notes_on_the_results": {"notes": ["The plasma frequency is 4.07 eV in the ab plane and 1.32 along c, with a root mean square of 3.41. On their own k-mesh, these sums have 0.35 states per eV and atom at the Fermi level.", "The resistivity times λ is 20.6 × 10⁻¹⁶ Ω m² in the ab plane and 97.2 along c, with a harmonic mean of 27.9."]}, "run_times": {"this_property": ["r²SCAN single point with band energies (10 atoms, 196 k-points, bands at 42 k-points): 24 s on 4 vCPUs (AMD EPYC).", "r²SCAN single point with band energies, 8 runs (10 atoms, 196 k-points): from 16 s (bands at 234 k-points) to 69 s (bands at 1,507 k-points) on 16 vCPUs (AMD EPYC), summing to 4.3 min.", "BoltzTraP2, band interpolation and Boltzmann transport, 5 runs (10 atoms, 4 bands): from 4 s (42 irreducible k-points) to 20 s (1,507 irreducible k-points) on 4 vCPUs (AMD EPYC), summing to 40 s.", "Together these used 73 vCPU-minutes."]}}